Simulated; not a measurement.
{"formula": "YMgCrS4", "space_group": "Imma", "property": "magnetic ground state among collinear orders", "method": {"name": "r²SCAN", "program": "dft", "known_error": "On insulators without a U in our tests, it told rightly whether a magnet has a net moment or is an antiferromagnet in 124 of 135, missed measured ordered moments by 0.4 μB on average, and gave an order to 9 of 22 that really have none. Its competing phases and elements may have used one too. Put on one zero, their energies agreed within 0.13 meV per atom in nine of ten, but about one magnetic run in fifty ended in another state."}, "notes": ["The moments are spins alone, and a site's is that within a sphere whose radius is about 0.4 of its atom's shortest bond.", "A label such as S1 counts that element's sites, in the structure's order."], "caution": "Some of these results are doubtful; see the notes after them.", "structure": {"cell": {"a": 7.458, "b": 7.632, "c": 10.681}, "sites": [["Y", "4a", 0, 0, 0], ["Mg", "4e", 0, 0.25, 0.623], ["Cr", "4c", 0.25, 0.25, 0.25], ["S", "8h", 0, 0.0321, 0.2538], ["S", "8i", 0.2499, 0.25, 0.0209]], "relaxed_in": "r²SCAN", "starting_structure": "a calculated one from the Materials Project"}, "values": {"magnetic_order": "antiferromagnetic", "kind_of_order_is_decided_in_this_method": true, "net_moment_μB_per_formula_unit": 0.0, "site_moments_μB": {"Cr": [2.81, -2.81], "S1": [0.05, -0.05]}, "list_of_orders": [{"order": "the ground state's order (spins opposed in none of the Cr–Cr pairs at 3.73 Å and all at 6.56 Å)", "energy_meV_per_magnetic_atom": -4.6}, {"order": "spins opposed in none of the Cr–Cr pairs at 3.73 Å and half at 6.56 Å", "energy_meV_per_magnetic_atom": -2.6}, {"order": "parallel spins", "energy_meV_per_magnetic_atom": 0}, {"order": "spins opposed in half of the Cr–Cr pairs at 3.73 Å and half at 6.56 Å", "energy_meV_per_magnetic_atom": 4.6}, {"order": "spins opposed in all of the Cr–Cr pairs at 3.73 Å and none at 6.56 Å", "energy_meV_per_magnetic_atom": 15.0}]}, "ground_state": {"method": "r²SCAN", "program": "dft", "energy_above_hull_meV_per_atom": 74}, "notes_on_the_results": {"notes": ["By their coarse meshes of k-points, the list's energies can be several meV off.", "Spins are parallel out to 3.73 Å, and opposed in all of the Cr–Cr pairs at 6.56 Å and in none at 7.46 Å. The spins form alternating (001) layers, 5.3 Å apart.", "This is the lowest state found from eight collinear starts. The list's distances and energies, per Cr, are from rougher runs with fewer k-points, on the structure relaxed from parallel spins. With the full k-points, and relaxed only where that promised a gain, this state lies 4.6 meV per Cr below parallel spins. Relaxing this order promised next to no gain, so its structure is the one to which the parallel start relaxed. The list leaves out further states, from +16.2 up.", "Without a U, the gap in r²SCAN of a compound with moments on an open d shell can be several times too narrow."]}}